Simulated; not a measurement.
{"formula": "MgSiO3", "space_group": "Pbca", "property": "point defect", "of": {"defect": "O vacancy", "site": ["O", "8c", 0.1674, 0.1969, 0.7213]}, "method": {"name": "HSE06 supercell at one k-point, with the atoms held where r²SCAN left them after a search in PBEsol, and corrected for its size", "program": "VASP 6.6.1, with our DFT code for the band gap and the permittivities, and pydefect 0.10.1 for the correction", "known_error": "Seven anion vacancies' levels were 0.5 eV from measured ones on average."}, "notes": ["Charges from +2 to 0 were calculated, in a supercell of 160 atoms whose images lie 10.2 Å apart. There, at one mean-value k-point, away from Γ, VASP relaxed ten defect structures with PBEsol, and then, with r²SCAN, the best at each charge that the defect held. A relaxation stops, often at its first step in the second functional, once it is predicted to gain under 4 meV more in the first or 8 meV in the second, and that gain is counted. One that runs out of steps may have up to 50 meV left. The size correction (after Kumagai and Oba) uses a static permittivity of 6.5 to 7.3 by axis. Of three sites it is on the one that is lowest at a charge of +2, by 0.61 and 0.98 eV in PBEsol. Its other charges were started only there, and on another site its levels may differ. Of the six sites that O has, only three were calculated.", "Only the nearest neighbours are listed, so longer bonds may be left out.", "The remaining notes are on the crystal's structure and ground state.", "The gap in r²SCAN is typically 20 to 30% too narrow, by our tests."], "caution": "Some of these results are doubtful; see the notes after them.", "structure": {"cell": {"a": 5.174, "b": 18.238, "c": 8.811}, "sites": [["Mg", "8c", 0.1359, 0.1241, 0.1543], ["Mg", "8c", 0.143, 0.1232, 0.5128], ["Si", "8c", 0.0497, 0.7284, 0.6582], ["Si", "8c", 0.2004, 0.0265, 0.8373], ["O", "8c", 0.0327, 0.6833, 0.1596], ["O", "8c", 0.0412, 0.6889, 0.4973], ["O", "8c", 0.1062, 0.5525, 0.6939], ["O", "8c", 0.1674, 0.1969, 0.7213], ["O", "8c", 0.1882, 0.5674, 0.9827], ["O", "8c", 0.1987, 0.5623, 0.3402]], "relaxed_in": "r²SCAN", "starting_structure": "a measured one from the Crystallography Open Database"}, "values": {"host_band_gap_eV": 6.76, "stable_charges": [2, 0], "further_charges_may_be_stable": true, "transition_levels": [{"charges": "+2/0", "above_valence_band_eV": 3.37, "below_conduction_band_eV": 3.39}]}, "ground_state": {"method": "r²SCAN", "program": "our DFT code", "energy_above_hull_meV_per_atom": 0, "magnetic_order": "none"}, "notes_on_the_results": {"notes": ["VASP then ran HSE06 on three of the defect's structures and on the perfect cell, with the atoms held. Those are the states that were stable in r²SCAN or might become so, and the hybrid hasn't tested any other charge. The valence-band top is the perfect cell's highest level, moved by r²SCAN's step from its k-point to the true top, and the gap of 6.8 eV is HSE06's by our DFT code.", "As the Fermi level rises through the gap, the defect's charge goes from +2 to 0. (+2/0) lies 3.37 eV above the valence-band top and 3.39 eV below the conduction-band bottom. It takes more than one electron at once (negative U), and there the charge +1 lies 1.58 eV higher. No negative state was found to be stable in the gap.", "Counting from the valence-band top, the study from r²SCAN's energies, in the same gap, has (+2/0) at 3.30 eV.", "At a charge of +2, one Si atom nearby moves 1.0 Å away from the site, and then has 4 O at 1.59 to 1.79 Å, while one other Si atom moves 1.0 Å away from the site. At a charge of 0, its 2 nearest Si (at first 1.66 Å away) move about 0.2 Å inwards.", "No run was made at a negative charge, since the search stops where PBEsol shows no level of the defect's own for more electrons, so such a state isn't ruled out.", "HSE06 often makes so wide a gap too narrow, by a few tenths of an eV or, in the widest, by over 2 eV, so levels may lie further from one edge or both than is given, and one just inside the true gap may be missed.", "Another form of this crystal is 1 meV per atom lower, so this one may be unstable to a distortion that this supercell can't hold."]}, "run_times": {"this_property": ["Our DFT code, r²SCAN single point (80 atoms, 12 k-points): 13 s on 16 vCPUs (AMD EPYC).", "Our DFT code, HSE06 single point (80 atoms, 8 k-points): 2.8 min on 32 vCPUs (AMD EPYC).", "Our DFT code, r²SCAN single point with band energies (80 atoms, 24 k-points, bands at 4 k-points): 19 s on 16 vCPUs (AMD EPYC).", "Our DFT code, r²SCAN DFPT Γ-point phonons, permittivity and Born charges with their ground state (80 atoms, 12 k-points, further k-points of its own for the field's response): 6.1 min on 16 vCPUs (AMD EPYC).", "pydefect, finite-size charge corrections, 10 runs: 2 to 4 s each on 4 vCPUs, summing to 30 s.", "Its runs, timed or not, include those on the perfect crystal, and the semilocal search for the defect's structures."]}}